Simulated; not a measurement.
{"formula": "RbAgPu2Br8", "space_group": "P2/m", "property": "refractive index and optical absorption", "method": {"name": "r²SCAN+rVV10 by independent particles, moved to HSE06's gap, without excitons, local fields, phonons or spin–orbit coupling", "program": "dft", "known_error": "We have no test on magnets, and in our tests on 54 other crystals with direct gaps over 1.2 eV, it missed the refractive index measured below the gap by 3% on average."}, "notes": ["Spin–orbit coupling, which is left out, splits a partly filled f shell, and may change the gap and this spectrum markedly.", "The onsets share the error of HSE06's gap. We have no test on such magnets, and in our tests on four magnetic dioxides of actinides HSE06 missed the measured gap by 0.3 eV on average.", "Coordinates of k are in the reciprocal axes of the conventional cell.", "The remaining notes are on the crystal's structure and ground state.", "A partly filled 5f shell has several states in r²SCAN, and a calculation can end in one that is up to 0.1 eV per atom above the lowest, with another gap and another ranking of the magnetic orders.", "r²SCAN puts the filled 5f levels of plutonium too high and the empty ones too low, so the real gap may be much wider than r²SCAN's, as it was by 1.5 to 2 eV in our tests of three dioxides.", "With spin–orbit coupling a gap in r²SCAN+rVV10 is usually too narrow, so it needn't be nearer the real one than the gap without.", "r²SCAN+rVV10 can choose the wrong magnetic order, or give one to a crystal that really has none."], "caution": "Some of these results are doubtful; see the notes after them.", "structure": {"cell": {"a": 6.823, "b": 8.953, "c": 6.902, "beta": 94.16}, "sites": [["Rb", "1a", 0, 0, 0], ["Ag", "1b", 0, 0.5, 0], ["Pu", "2l", 0.5, 0.2597, 0.5], ["Br", "2m", 0.2703, 0, 0.6144], ["Br", "2n", 0.2602, 0.5, 0.6415], ["Br", "4o", 0.265, 0.2838, 0.149]], "relaxed_in": "r²SCAN+rVV10", "starting_structure": "a calculated one from the Alexandria database"}, "values": {"refractive_index_at_long_wavelengths": 1.82, "electronic_permittivity": 3.31, "refractive_index_at_589_nm": 1.86, "refractive_index_at_589_nm_by_polarisation": {"at 39° from a": 1.79, "along b": 1.87, "at 43° from c": 1.92}, "birefringence_at_long_wavelengths": 0.111, "birefringence_at_589_nm": 0.13, "abbe_number": 28, "onset_of_direct_absorption_at_1_per_μm_eV": 3.38, "onset_above_band_gap_eV": 0.35, "onset_of_direct_absorption_at_10_per_μm_eV": 5.38, "direct_absorption_at_589_nm_per_μm": 0, "efficiency_of_an_ideal_solar_cell_0.5_μm_thick_by_direct_absorption_percent": 1.6}, "ground_state": {"method": "r²SCAN+rVV10", "program": "dft", "energy_above_hull_meV_per_atom": 85, "magnetic_order": "antiferromagnetic", "kind_of_order_is_decided_in_this_method": false}, "notes_on_the_results": {"notes": ["Every transition is moved up by 2.00 eV, which makes the least direct gap 3.07 eV, as in HSE06. The band gap in HSE06 is 3.04 eV, and without phonons nothing is absorbed between the two.", "The transition across r²SCAN+rVV10's least direct gap, at the zone-boundary point k = (0.5, 0, 0), is forbidden or nearly so: its Kane energy 2|p|²/m is under 0.01 eV. No transition at that point up to 3.0 eV higher has a mean Kane energy of 1 eV.", "Direct absorption that is under 1 per μm, but can still matter in a thick piece, begins at the least direct gap of 3.07 eV.", "Some polarisation reaches 1 per μm at 3.24 eV, and each has done so by 4.30 eV. But they don't all reach it at once until 4.55 eV.", "Up to 10 eV, the mean ε₂, smoothed by 0.1 eV, has peaks of 0.42 at 4.0 eV, 2.5 at 6.0 eV, 3.7 at 7.7 eV and 3.7 at 8.7 eV.", "Sunlight (AM1.5G) offers 1.7 mA/cm² above the band gap of 3.04 eV, of which a film 500 nm thick on a mirror, with no reflection at its front, absorbs 0.6. With only the radiative loss of a perfect absorber with that gap, a film's efficiency would be 1.6%. That is as uncertain as the absorption near the edge.", "The shift exceeds the gap that it corrects, so the strength of the absorption near the edge is uncertain. Where that absorption is strong, the index is uncertain too, even at long wavelengths. In a magnet one shift for all transitions is crude, and those within an ion's own shell, which colour many such crystals, are missing. With Pu, spin–orbit coupling could lower the edge by anything from almost nothing to about 1.2 eV, and no value from this spectrum is corrected for that. If p, d or f levels of Pu form a band edge, spin–orbit coupling mixes them, which can brighten a weak or forbidden transition, though not one that parity forbids, and can shrink the spread between polarisations. r²SCAN+rVV10 misplaces the f levels of Pu, so the transitions from or to them are unreliable.", "The remaining notes are on the crystal's structure and ground state.", "The ground state's moments on plutonium are the spins alone, without the orbital moments that spin–orbit coupling brings. The real moments on plutonium, and their order, may be quite different, or they may vanish.", "The magnetic order is undecided, since the lowest states are too close to rank with confidence.", "The gap depends on the order: in r²SCAN+rVV10 and on the same k-points, another state, with a net moment of 10.0 μB per formula unit, has a gap that is 0.17 eV narrower."]}, "run_times": {"this_property": ["HSE06 single point with band energies, 2 runs (12 atoms, 20 k-points, bands at 6 k-points, spin-polarised): 11 to 34 min each on 16 vCPUs (Intel Xeon).", "PBEsol+U single point, 2 runs (12 atoms, 8 k-points, spin-polarised): 38 to 65 s each on 4 vCPUs (Intel Xeon).", "PBEsol+U search for the lowest filling of the orbitals (12 atoms, 8 k-points, spin-polarised, light settings): 3.4 min on 4 vCPUs (Intel Xeon).", "r²SCAN+rVV10 single point with independent-particle optics, 2 runs (12 atoms, 96 k-points, spin-polarised): 3.7 min (1 k-point for the optics, 45 empty bands) and 11 min (96 empty bands, k·p interpolation between the k-points) on 16 vCPUs (Intel Xeon).", "Together these used 16 vCPU-hours."]}}